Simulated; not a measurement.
{"formula": "CsLaCdPo3", "space_group": "Cmcm", "property": "relaxed structure and formation energy", "method": {"name": "r²SCAN+rVV10", "program": "our DFT code", "known_error": "On compounds with a large volume per atom in our tests, it missed measured formation enthalpies by 0.06 eV per atom and volumes by 1.7% on average."}, "notes": ["A learned potential took the relaxation's first steps, and DFT finished it. No distortion of lower symmetry was looked for, except any that an order of spins or orbitals brings, so the crystal may be unstable against one.", "The values with spin–orbit coupling rest on a further run, with no atom moved. All the others leave it out. In our tests on six compounds, our DFT code and VASP differed by 0.01 eV per atom on average in the coupling's effect on the formation energy.", "The hull is built from a list of measured and predicted phases of these elements, in the same method. Most of those were relaxed by a learned potential and then loosely by DFT, which in a few left the potential's cell as it was.", "Without spin–orbit coupling, which lowers free atoms of Tl, Pb, Bi and Po, the cohesive energy is too high.", "The density takes Po's mass number as 209.", "A label such as Po1 counts that element's sites, in the structure's order.", "Our list of phases has no other structure of this formula, so none was compared.", "Nearly all the compounds of Po from which the hull is built are copies of like elements' compounds, so a missing competing phase is likelier than usual.", "Polonium has no stable isotope, so this crystal is radioactive.", "Without spin–orbit coupling, the gap in r²SCAN+rVV10 of a compound of Pb, Bi or Po can be far wider than the real one, as it is in PbTe and Bi₂Te₃.", "With spin–orbit coupling a gap in r²SCAN+rVV10 is usually too narrow, so it needn't be nearer the real one than the gap without."], "values": {"formation_energy_eV_per_atom": -1.148, "energy_above_hull_meV_per_atom": 0, "cohesive_energy_eV_per_atom": 3.43, "band_gap_eV": 1.46, "gap_is_direct": true, "least_direct_gap_eV": 1.46, "density_g_per_cm3": 6.78, "volume_Å3_per_atom": 41.29, "magnetic_order": "none", "formation_energy_with_spin_orbit_eV_per_atom": -1.063, "band_gap_with_spin_orbit_eV": 0.84, "least_direct_gap_with_spin_orbit_eV": 0.84, "dimensions_of_bonding": 3, "is_polar": false, "nearest_neighbours_Å": {"Cd–Po": 2.9, "La–Po": 3.3, "Cs–Po": 3.87}, "neighbours": {"Cs": "8 Po (2 at 3.87, 4 at 3.95 and 2 at 4.23 Å) and 2 Cd at 4.27 Å", "La": "6 Po (2 at 3.30 and 4 at 3.32 Å) [octahedron]", "Cd": "4 Po (2 at 2.90 and 2 at 2.99 Å), 4 La at 3.96 Å and 2 Cs at 4.27 Å", "Po1": "2 Cd at 2.99 Å (105° apart), 2 La at 3.30 Å and 2 Cs at 3.87 Å", "Po2": "1 Cd at 2.90 Å, 2 La at 3.32 Å and 3 Cs (2 at 3.95 and 1 at 4.23 Å)"}, "lowest_mixture_of_other_formulas": [{"formula": "Cs2Cd3Po4", "space_group": "Ibam", "share_of_atoms": 0.5, "formation_energy_eV_per_atom": -0.697, "structure_is_by_analogy": true}, {"formula": "La2Po3", "space_group": "Pnma", "share_of_atoms": 0.278, "formation_energy_eV_per_atom": -1.559, "structure_is_by_analogy": true}, {"formula": "CsLaPo2", "space_group": "R-3m", "share_of_atoms": 0.222, "formation_energy_eV_per_atom": -1.505, "structure_is_by_analogy": true}], "energy_above_that_mixture_meV_per_atom": -32}, "structure": {"cell": {"a": 4.739, "b": 16.871, "c": 12.394}, "sites": [["Cs", "4c", 0, 0.2511, 0.25], ["La", "4a", 0, 0, 0], ["Cd", "4c", 0, 0.5403, 0.25], ["Po", "4c", 0, 0.9322, 0.25], ["Po", "8f", 0, 0.3675, 0.5527]], "relaxed_in": "r²SCAN+rVV10", "before_relaxation": {"source": "a guess, made by putting other elements into another crystal's structure, with its cell estimated from like compounds, by learned potentials and a fit to DFT's volumes", "space_group": "Cmcm", "cell": {"a": 4.765, "b": 17.279, "c": 12.477}, "sites": [["Cs", "4c", 0, 0.2519, 0.25], ["La", "4a", 0, 0, 0], ["Cd", "4c", 0, 0.5359, 0.25], ["Po", "4c", 0, 0.9334, 0.25], ["Po", "8f", 0, 0.3723, 0.5558]]}}, "notes_on_the_results": {"notes": ["The formation energy is relative to bcc Cs, double hcp La, hcp Cd and simple cubic Po.", "The relaxed crystal is itself among the listed phases, one built by analogy with a form of CsLaCdTe₃.", "No moments survive from a start with parallel spins.", "The band gap is direct, at Γ."]}, "run_times": {"relaxation_and_ground_state": ["The learned potential PET-MAD, first guess at the structure, which DFT may not use (12 atoms): 19 s on 4 vCPUs (AMD EPYC).", "Our DFT code, r²SCAN+rVV10 single point, 2 runs (12 atoms): 18 s (20 k-points) and 47 s (24 k-points, spin-polarised) on 4 vCPUs (AMD EPYC).", "Our DFT code, r²SCAN+rVV10 relaxation, 2 runs (12 atoms): 63 s (96 k-points, 3 steps) and 85 s (24 k-points, 14 steps) on 16 vCPUs.", "Our DFT code, r²SCAN+rVV10 single point with band energies (12 atoms, 24 k-points, bands at 48 k-points): 14 s on 16 vCPUs (AMD EPYC).", "Our DFT code, r²SCAN+rVV10 single point with band energies (12 atoms, 24 k-points, bands at 4 k-points): 21 s on 4 vCPUs (AMD EPYC).", "Our DFT code, r²SCAN+rVV10+SOC single point with band energies, 2 runs (12 atoms, 20 k-points): 5.7 min (bands at 7 k-points) and 7.7 min (with a search for the band edges over many further k-points) on 16 vCPUs.", "Together these used 4.4 vCPU-hours."]}}